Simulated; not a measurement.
{"formula": "Sr2NiMoO6", "space_group": "P2_1/c", "property": "magnetic ground state among collinear orders", "method": {"name": "r²SCAN+U (U = 2.4 eV on Ni and 2.7 eV on Mo)", "program": "dft", "known_error": "On oxides and halides with a U in our tests, it told rightly whether a magnet has a net moment or is an antiferromagnet in 158 of 184, missed measured ordered moments by 0.3 μB on average, and gave an order to 10 of 11 that really have none. Its competing phases and elements may have used any of our builds. Put on one zero, their energies agreed within 0.13 meV per atom in nine of ten, but about one magnetic run in fifty ended in another state."}, "notes": ["The moments are spins alone, and a site's is that within a sphere whose radius is about 0.4 of its atom's shortest bond.", "A label such as O1 counts that element's sites, in the structure's order.", "In our tests on oxides of divalent Mn or Ni, the gap in r²SCAN with a U was mostly too narrow, by up to 1.8 eV."], "caution": "Some of these results are doubtful; see the notes after them.", "structure": {"cell": {"a": 5.588, "b": 5.557, "c": 9.639, "beta": 125.39}, "sites": [["Sr", "4e", 0.2515, 0.0105, 0.7495], ["Ni", "2a", 0, 0, 0], ["Mo", "2d", 0.5, 0, 0.5], ["O", "4e", 0.2125, 0.0032, 0.2589], ["O", "4e", 0.2683, 0.7265, 0.024], ["O", "4e", 0.299, 0.2426, 0.024]], "relaxed_in": "r²SCAN+U (U = 2.4 eV on Ni and 2.7 eV on Mo)", "starting_structure": "a calculated one from the Alexandria database"}, "values": {"magnetic_order": "antiferromagnetic", "kind_of_order_is_decided_in_this_method": true, "net_moment_μB_per_formula_unit": 0.0, "site_moments_μB": {"Ni": [1.7, -1.7], "O1": [0.03, -0.03]}, "list_of_orders": [{"order": "the ground state's order (spins opposed in 2/5 of the Ni–Ni pairs at 5.56 Å and all at 5.59 Å)", "energy_meV_per_magnetic_atom": -16.9}, {"order": "spins opposed in 3/5 of the Ni–Ni pairs at 5.56 Å and none at 5.59 Å", "energy_meV_per_magnetic_atom": -11.9}, {"order": "spins opposed in 2/5 of the Ni–Ni pairs at 5.56 Å and none at 5.59 Å", "energy_meV_per_magnetic_atom": -6.3}, {"order": "spins opposed in 4/5 of the Ni–Ni pairs at 5.56 Å and none at 5.59 Å", "energy_meV_per_magnetic_atom": -2.5}, {"order": "parallel spins", "energy_meV_per_magnetic_atom": 0}]}, "measured": ["The measured magnetic order of its Ni atoms is antiferromagnetic, k = (1/2, 0, 1/2), by neutron diffraction, on a powder, at low temperature, for the crystal whose published structure has space group I4/m (Martínez‐Lope et al., European Journal of Inorganic Chemistry, 2003).", "The measured ordered moment of its Ni atoms is 1.88 μB, at 20 K, by neutron diffraction, on a powder, for the crystal whose published structure has space group I4/m (Eriksson et al., Ferroelectrics, 2006).", "A real order can be non-collinear, or repeat over a longer distance than any of the few arrangements that are calculated.", "An ordered moment that is measured by neutrons includes the orbital part, and in an antiferromagnet is lowered by zero-point fluctuations of the spins, while a calculated one is the spin within a sphere."], "ground_state": {"method": "r²SCAN+U", "program": "dft", "energy_above_hull_meV_per_atom": 0}, "notes_on_the_results": {"notes": ["By their coarse meshes of k-points, the list's energies can be several meV off.", "Spins are opposed in 2/5 of the Ni–Ni pairs at 5.56 Å and in all at 5.59 Å. The spins form alternating (1 0 −2) layers, 4.6 Å apart.", "This is the lowest state found from nine collinear starts. The list's distances and energies, per Ni, are from rougher runs with fewer k-points, on the structure relaxed from parallel spins. With the two compared states relaxed and with the full k-points, this state lies 17.0 meV per Ni below parallel spins. The list leaves out further states, from −2.3 up."]}}